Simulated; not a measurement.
{"formula": "YTe3", "space_group": "Cmcm", "property": "sound speeds, the Debye temperature, and rough estimates of the thermal conductivity", "method": {"name": "Christoffel's equation for sound, starting from the crystal as relaxed in SCAN", "program": "VASP 6.6.1", "run_in": "SCAN", "by_quantity": ["Debye temperature, longitudinal speed of sound, transverse speed of sound: SCAN, from the elastic constants"], "in_general": "The elastic constants, from strained cells in the ground state's own method, give the speeds and the Debye temperature. Cahill's model gives the conductivity of a glass, and Slack's formula a rough one for the crystal, with no scattering calculated and the anharmonicity guessed from Poisson's ratio. In our test on 51 measured crystals, with r²SCAN's elastic constants, Slack's was typically off by a factor of 2.6, either way. The ground state's own program gives the stresses. Our own scripts fit the elastic constants to them, and apply the published formulas.", "caveats": ["SCAN has no long-range dispersion forces, so any speed that rests on contacts between neutral layers, chains or molecules is unsure."]}, "notes": ["SCAN has no long-range dispersion forces, so any speed that rests on contacts between neutral layers, chains or molecules is unsure."], "caution": "Some of these results are doubtful; see the notes after them.", "values": {"longitudinal_sound_speed_of_a_polycrystal_in_km/s": 3.21, "shear_sound_speed_of_a_polycrystal_in_km/s": 1.78, "Debye_mean_of_the_sound_speeds_in_km/s": 1.83, "highest_sound_speed_in_any_direction_in_km/s": 4.63, "lowest_sound_speed_in_any_direction_in_km/s": 1.23, "acoustic_impedance_of_a_polycrystal_in_MRayl": 20.6, "Debye_temperature_from_the_elastic_constants_in_K": 174, "least_lattice_thermal_conductivity_at_300_K_by_Cahill's_model_in_W/(m_K)": 0.38, "lattice_thermal_conductivity_at_300_K_by_Slack's_formula_in_W/(m_K)": null}, "structure": {"cell": {"a": 4.31, "b": 26.208, "c": 4.312}, "sites": [["Y", "4c", 0, 0.1711, 0.25], ["Te", "4c", 0, 0.2931, 0.25], ["Te", "4c", 0, 0.5747, 0.25], ["Te", "4c", 0, 0.9252, 0.25]], "relaxed_in": "SCAN", "starting_structure": "a calculated one from the Materials Project"}, "notes_on_the_results": {"notes": ["Sound, from the elastic constants by VASP's SCAN: in a polycrystal 3.21 km/s lengthwise and 1.78 in shear, from a bulk modulus of 38.8 GPa, a shear modulus of 20.5 GPa and a density of 6.43 g/cm³. Its acoustic impedance is 20.6 MRayl.", "The three waves' speeds in km/s are 4.04, 2.81 and 1.23 along a; 2.51, 1.25 and 1.23 along b; 4.04, 2.81 and 1.25 along c. Over all directions they range from 1.23 to 4.63.", "Debye temperature: 174 K, from a mean speed of 1.83 km/s, which is over the single crystal's directions and weights the slowest waves most.", "Cahill's model gives 0.38 W/(m K) at 300 K for the conductivity that its lattice would have as a glass, which is roughly the least that it could have.", "In SCAN it is a metal, whose electrons carry and scatter heat, so Slack's estimate is left out.", "A strain moves atoms by up to 0.10 Å, so a constant may depend on the strain's size."]}, "run_times": {"this_calculation": ["The learned potential PET-OMat, finite-difference Hessian to precondition DFT's relaxation, 7 runs (8 atoms): 11 to 14 s each on 4 vCPUs (AMD EPYC), summing to 92 s.", "VASP, SCAN relaxation in a fixed cell for the elastic constants, 7 runs (8 atoms, 16×16×16 k-mesh): from 30 min (3 steps) to 89 min (4 steps) on 32 vCPUs, summing to 7.7 h.", "VASP, SCAN single point for the elastic constants (8 atoms, 16×16×16 k-mesh): 20 min on 16 vCPUs (Intel Xeon).", "Together these used 253 vCPU-hours."]}}